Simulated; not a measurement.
{"formula": "Ra3MnO5", "space_group": "I4/mcm", "property": "magnetic ground state among collinear orders", "method": {"name": "r²SCAN+U (U = 1.7 eV on Mn)", "program": "dft", "known_error": "On oxides and halides with a U in our tests, it told rightly whether a magnet has a net moment or is an antiferromagnet in 158 of 184, missed measured ordered moments by 0.3 μB on average, and gave an order to 10 of 11 that really have none."}, "notes": ["The moments are spins alone, and a site's is that within a sphere whose radius is about 0.4 of its atom's shortest bond.", "The values with spin–orbit coupling rest on a further run, with no atom moved and the spins started along c. All the others leave it out.", "Nearly all the compounds of Ra from which the hull is built are copies of like elements' compounds, so a missing competing phase is likelier than usual.", "In our tests on oxides, the gap in r²SCAN with a U missed measured ones by 0.5 eV on average, and was about as often too wide as too narrow."], "caution": "Some of these results are doubtful; see the notes after them.", "values": {"magnetic_order": "antiferromagnetic", "kind_of_order_is_decided_in_this_method": true, "net_moment_μB_per_formula_unit": 0.0, "site_moments_μB": {"Mn": [2.38, -2.38]}, "with_spin_orbit": {"sizes_of_spin_moments_μB": {"Mn": 2.38}}, "without_it_on_the_same_k_points": {"sizes_of_spin_moments_μB": {"Mn": 2.38}}, "list_of_orders": [{"order": "the ground state's order (spins opposed in all of the Mn–Mn pairs at 5.28 Å and all at 6.07 Å)", "energy_meV_per_magnetic_atom": -2.6}, {"order": "spins opposed in half of the Mn–Mn pairs at 5.28 Å and all at 6.07 Å", "energy_meV_per_magnetic_atom": -1.2}, {"order": "spins opposed in half of the Mn–Mn pairs at 5.28 Å and half at 6.07 Å", "energy_meV_per_magnetic_atom": -0.6}, {"order": "parallel spins", "energy_meV_per_magnetic_atom": 0}]}, "structure": {"cell": {"a": 7.462, "c": 12.147}, "sites": [["Ra", "4a", 0, 0, 0.25], ["Ra", "8h", 0.179, 0.679, 0], ["Mn", "4b", 0, 0.5, 0.25], ["O", "4c", 0, 0, 0], ["O", "16l", 0.1271, 0.6271, 0.3463]], "relaxed_in": "r²SCAN+U (U = 1.7 eV on Mn)", "starting_structure": "a guess, made by putting other elements into another crystal's structure, with its cell estimated from like compounds, by learned potentials and a fit to DFT's volumes"}, "ground_state": {"method": "r²SCAN+U", "program": "dft", "energy_above_hull_meV_per_atom": 34}, "notes_on_the_results": {"notes": ["By their coarse meshes of k-points, the list's energies can be several meV off.", "Spins are opposed in all of the Mn–Mn pairs at 5.28 Å and in all at 6.07 Å. The spins form alternating (101) layers, 3.2 Å apart.", "This is the lowest state found from eight collinear starts. The list's distances and energies, per Mn, are from rougher runs with fewer k-points, on the structure relaxed from parallel spins. With the full k-points, and relaxed only where that promised a gain, this state lies 2.5 meV per Mn below parallel spins. Relaxing this order promised next to no gain, so its structure is the one to which the parallel start relaxed. The list leaves out further states, from 0.0 up.", "The electrons with a U may settle in several states, and this is the lowest that a search found in this cell."]}}